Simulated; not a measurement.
{"formula": "NiIr2Se4", "space_group": "Fd-3m", "property": "relaxed structure and formation energy", "method": {"name": "r²SCAN", "program": "dft", "known_error": "On compounds other than oxides and halides in our tests, it missed measured formation enthalpies by 0.06 eV per atom and volumes by 1.6% on average. Its competing phases and elements may have used any of our builds. Put on one zero, their energies agreed within 0.13 meV per atom in nine of ten, but about one magnetic run in fifty ended in another state."}, "notes": ["A learned potential took the relaxation's first steps, and DFT finished it. No distortion of lower symmetry was looked for, except any that an order of spins or orbitals brings, so the crystal may be unstable against one.", "The values with spin–orbit coupling rest on a further run, with no atom moved. All the others leave it out.", "The hull is built from a list of measured and predicted phases of these elements, in the same method. Most of those were relaxed by a learned potential and then loosely by DFT, which in a few left the potential's cell as it was.", "In our tests the cohesive energies of 22 transition metals missed by 0.4 eV per atom on average, and a compound carries its elements' errors in proportion.", "The states at the Fermi level are averaged over about 0.1 eV.", "The formation energy is relative to ferromagnetic fcc Ni, fcc Ir and trigonal Se."], "structure": {"origin_choice": 2, "cell": {"a": 10.207}, "sites": [["Ni", "8a", 0.125, 0.125, 0.125], ["Ir", "16d", 0.5, 0.5, 0.5], ["Se", "32e", 0.2561, 0.2561, 0.2561]], "relaxed_in": "r²SCAN", "before_relaxation": {"source": "a guess, made by putting other elements into a structure that a learned potential had relaxed, and scaling its cell", "space_group": "Fd-3m", "origin_choice": 2, "cell": {"a": 10.313}, "sites": [["Ni", "8a", 0.125, 0.125, 0.125], ["Ir", "16d", 0.5, 0.5, 0.5], ["Se", "32e", 0.2617, 0.2617, 0.2617]]}}, "values": {"formation_energy_eV_per_atom": -0.341, "energy_above_hull_meV_per_atom": 26, "cohesive_energy_eV_per_atom": 4.49, "band_gap_eV": 0.0, "states_at_fermi_level_per_eV_per_atom": 0.52, "unenhanced_sommerfeld_coefficient_mJ_per_K2_per_mol_of_atoms": 1.23, "density_g_per_cm3": 9.48, "volume_Å3_per_atom": 18.99, "magnetic_order": "none", "formation_energy_with_spin_orbit_eV_per_atom": -0.34, "band_gap_with_spin_orbit_eV": 0.0, "states_at_fermi_level_with_spin_orbit_per_eV_per_atom": 0.56, "dimensions_of_bonding": 3, "is_polar": false, "nearest_neighbours_Å": {"Ni–Se": 2.32, "Ir–Se": 2.49}, "neighbours": {"Ni": "4 Se at 2.32 Å [NiSe₄ tetrahedron]", "Ir": "6 Se at 2.49 Å [IrSe₆ octahedron]", "Se": "1 Ni at 2.32 Å and 3 Ir at 2.49 Å"}, "shortest_distances_of_other_pairs_Å": {"Ir–Ir": 3.61}, "lowest_mixture_of_other_formulas": [{"formula": "IrSe2", "space_group": "Pnma", "share_of_atoms": 0.643, "formation_energy_eV_per_atom": -0.416, "structure_is_from": "the Materials Project"}, {"formula": "NiSe", "space_group": "P6_3/mmc", "share_of_atoms": 0.286, "formation_energy_eV_per_atom": -0.348, "structure_is_from": "the Materials Project"}, {"formula": "Ir", "share_of_atoms": 0.071}], "energy_above_that_mixture_meV_per_atom": 26}, "notes_on_the_results": {"notes": ["Through its 4 Se, Ni shares corners with 12 Ir. Through its 6 Se, Ir shares edges with 6 Ir, and corners with 6 Ni.", "Another structure of this formula, one built by analogy in space group C2/m, lies 69 meV per atom above the crystal.", "No lower state came from starting with parallel or opposed spins. The first, coarse run had moments, which died in the relaxation."]}, "run_times": {"relaxation_and_ground_state": ["The learned potential PET-OMat, first guess at the structure, which DFT may not use (14 atoms): 9 s on 4 vCPUs (AMD EPYC).", "r²SCAN single point, 7 runs (14 atoms): from 10 s (4×4×4 k-mesh, spin-polarised) to 21 s (6×6×6 k-mesh, spin-polarised, light settings) on 4 vCPUs, summing to 97 s.", "r²SCAN single point, 2 runs (28 atoms, 108 k-points, spin-polarised, light settings): 17 to 29 s each on 16 vCPUs (AMD EPYC).", "r²SCAN relaxation, 2 runs (14 atoms, 5×5×5 k-mesh, spin-polarised, 4 steps): 7 to 27 s each on 16 vCPUs.", "r²SCAN single point with band energies (14 atoms, 6×6×6 k-mesh, bands at 47 k-points): 6 s on 16 vCPUs (AMD EPYC).", "r²SCAN single point with density of states (14 atoms, 4×4×4 k-mesh, 8×8×8 k-mesh for the density of states): 10 s on 4 vCPUs (AMD EPYC).", "r²SCAN+SOC single point with density of states (14 atoms, 4×4×4 k-mesh, 8×8×8 k-mesh for the density of states): 39 s on 16 vCPUs (Intel Xeon).", "Together these used 41 vCPU-minutes."]}}